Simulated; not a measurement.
{"formula": "InBO3", "space_group": "R-3c", "property": "electronic permittivity and Born charges", "method": {"name": "HSE06 perturbation theory, with the ions held, on the structure from r²SCAN", "program": "dft", "known_error": "In our tests of HSE06 on 19 crystals without moments, the electronic permittivity was typically 2% from the measured one, and at worst 35% too low."}, "notes": ["The indices and the reflectance, at normal incidence, hold well below the gap and above the vibrations, and the polarisability is by Clausius and Mossotti's relation. A single permittivity is a mean over directions, and the single index and the reflectance follow from the mean electronic permittivity. The principal indices are listed lowest first, and the birefringence is their spread.", "Tensors have x along a and y in the plane of a and b, and a Born tensor is that of the atom at its site's listed position, with a row for each direction of the field.", "The structure's stability wasn't tested in HSE06.", "The remaining notes are on the crystal's structure and ground state.", "The gap in r²SCAN is typically 20 to 30% too narrow, by our tests."], "structure": {"cell": {"a": 4.841, "c": 15.513}, "sites": [["In", "6b", 0, 0, 0], ["B", "6a", 0, 0, 0.25], ["O", "18e", 0.2844, 0, 0.25]], "relaxed_in": "r²SCAN", "starting_structure": "a measured one from the Crystallography Open Database"}, "values": {"electronic_permittivity": 3.3, "refractive_index": 1.82, "principal_refractive_indices": [1.75, 1.851, 1.851], "birefringence": 0.101, "reflectance_below_the_gap": 0.084, "electronic_polarisability_Å3_per_formula_unit": 5.44, "electronic_permittivity_tensor": [[3.43, 0, 0], [0, 3.43, 0], [0, 0, 3.06]], "born_charges_e": [{"site": "In", "mean": 3.53, "tensor": [[3.53, 0.05, 0], [-0.05, 3.53, 0], [0, 0, 3.53]]}, {"site": "B", "mean": 2.19, "tensor": [[2.92, 0, 0], [0, 2.92, 0], [0, 0, 0.73]]}, {"site": "O", "mean": -1.91, "tensor": [[-2.66, 0, 0], [0, -1.64, -0.39], [0, -0.32, -1.42]]}]}, "measured": ["The measured refractive index is 1.752, for light polarised along c, in the long-wavelength limit, by minimum deviation in a prism, on a single crystal (Medenbach et al., Materials Research Bulletin, 2013).", "The measured refractive index is 1.849, for light polarised in the basal plane, in the long-wavelength limit, by minimum deviation in a prism, on a single crystal (Medenbach et al., Materials Research Bulletin, 2013).", "An index that is measured with visible or near-infrared light lies above its long-wavelength limit, and the more so the nearer the light is to the gap.", "Measured: refractive index 1.7756 (at 589.3 nm, along c, minimum-deviation prism).", "Measured: refractive index 1.7521 (along c, minimum-deviation prism).", "Measured: refractive index 1.8488 (in the basal plane, minimum-deviation prism)."], "ground_state": {"method": "r²SCAN", "program": "dft", "energy_above_hull_meV_per_atom": 0, "magnetic_order": "none"}, "run_times": {"this_property": ["HSE06 single point (10 atoms, 25 k-points): 9 s on 16 vCPUs (AMD EPYC).", "HSE06 DFPT permittivity and Born charges with their ground state (10 atoms, 25 k-points, 72-point k-mesh for the field's response in a reduced basis, 3×3×3 k-mesh for the exact exchange in that response): 5.5 min on 16 vCPUs (AMD EPYC).", "Together these used 90 vCPU-minutes."]}}